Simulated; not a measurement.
{"formula": "WCrIr6", "space_group": "P-6m2", "property": "orbital make-up of the electronic states", "method": {"name": "r²SCAN, with Löwdin's projections of the states", "program": "our DFT code", "known_error": "In our tests on 61 crystals, our DFT code and VASP agreed within 0.05 eV on a centre and 1 point on a share nine times in ten, but another choice of orbitals often changes a share by 10 to 60% of itself, and typically moves a centre by 0.1 eV, or by 0.3 for an early metal's d and 0.7 for a metal's p."}, "notes": ["Our DFT code projects the states on free atoms' orbitals, made orthogonal by Löwdin's method, and our own script averages over energy, so counts and shares are approximate.", "A shell's centre is the mean energy of the middle 80% of its filled states, over all its element's atoms, and its marks are the means around their 10% and 90% points. Its count includes its share of the bonds, so a formally empty shell has one too.", "Energies are from the Fermi level, and states are counted down to −12 eV, or −17 for W 5d and Cr 3d. A shell may have gaps between its marks, so its centre is a mean and needn't be a level. Weight in a distant band can pull a mark far out, and the centre too.", "Densities of states are of both spins, and are converged to about 5%, except beside narrow peaks and in dips. Those at the Fermi level are averaged over about 0.1 eV, so beside a steep edge they take in its tail.", "The rest of the states lies in shells that aren't named, such as most elements' outer s, or in no orbital, as between the atoms. Most metals' empty p shells aren't projected on, so their neighbours' counts and shares take in part of that weight.", "These states are calculated without spin–orbit coupling, which would split Ir 5d and W 5d.", "The remaining notes are on the crystal's structure and ground state.", "r²SCAN puts the magnetic metals Cr, Fe and Co too low in energy beside many of their compounds, so one that has been made can seem unstable, most of all where that element is among its competing phases.", "r²SCAN can give a metal moments that are too large, or that the real one lacks, and can choose the wrong order."], "structure": {"cell": {"a": 5.468, "c": 4.367}, "sites": [["W", "1a", 0, 0, 0], ["Cr", "1d", "1/3", "2/3", 0.5], ["Ir", "3j", 0.499, 0.501, 0], ["Ir", "3k", 0.8322, 0.1678, 0.5]], "relaxed_in": "r²SCAN", "starting_structure": "a calculated one from the Open Quantum Materials Database"}, "values": {"filled_shells": {"W 5d": {"electrons_per_atom": 4.9, "centre_eV": -4.0, "lower_mark_eV": -7.1, "upper_mark_eV": -1.2}, "Cr 3d": {"electrons_per_atom": 5.0, "centre_eV": -2.49, "lower_mark_eV": -5.8, "upper_mark_eV": -0.5}, "Ir 5d": {"electrons_per_atom": 7.8, "centre_eV": -3.99, "lower_mark_eV": -6.8, "upper_mark_eV": -1.2}}, "states_at_the_fermi_level_per_eV_per_atom": 0.61, "mean_states_per_eV_per_atom_in_ranges_from_the_fermi_level": {"−1.5 to 0 eV": 0.76, "−0.3 to 0 eV": 0.6, "0 to 0.3 eV": 0.67, "0 to 1.5 eV": 0.86}, "shares_at_the_fermi_level_percent": {"Ir 5d": 65, "Cr 3d": 20, "W 5d": 8, "the rest": 7}, "states_at_the_fermi_level_per_eV_per_atom_of_its_element": {"W 5d": 0.37, "Cr 3d": 0.97, "Ir 5d": 0.53}}, "ground_state": {"method": "r²SCAN", "program": "our DFT code", "energy_above_hull_meV_per_atom": 18, "magnetic_order": "ferromagnetic"}, "notes_on_the_results": {"notes": ["Within 1.5 eV of the Fermi level the density of states, per eV and atom and averaged over about 0.1 eV, is highest (1.11) at +1.10 eV. Within 1.5 eV of the Fermi level it is lowest (0.53) at −0.45 eV."]}, "run_times": {"this_property": ["Our DFT code, r²SCAN single point with density of states (8 atoms, 8×8×8 k-mesh, 2,940-point k-mesh for the density of states, spin-polarised): 53 s on 16 vCPUs (AMD EPYC)."]}}